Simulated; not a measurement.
{"formula": "BeSnAs2", "space_group": "I-42d", "property": "point defect", "of": {"defect": "As vacancy"}, "method": {"name": "r²SCAN supercell at one k-point, searched from several starting structures in PBEsol, corrected for its size, and set against HSE06's band edges", "program": "VASP 6.6.1, with our DFT code for the band edges and the permittivity, and pydefect 0.10.1 for the correction", "known_error": "Seven anion vacancies' levels were 0.6 eV from measured ones on average; formation energies were 0.5 eV off for Schottky and Frenkel pairs, nearly all in halides, and a like calculation of neutral oxygen vacancies was 0.8 eV off."}, "notes": ["Charges from +3 to −1 were calculated, in a supercell of 48 atoms whose images lie 10.5 Å apart. There, at one mean-value k-point, away from Γ, VASP relaxed twelve defect structures with PBEsol, and then, with r²SCAN, the best at each charge that the defect held. A relaxation stops, often at its first step in the second functional, once it is predicted to gain under 4 meV more in the first or 8 meV in the second, and that gain is counted. One that runs out of steps may have up to 50 meV left. The size correction (after Kumagai and Oba) uses a static permittivity of 13.2 to 13.3 by axis.", "The remaining notes are on the crystal's structure and ground state.", "With spin–orbit coupling a gap in r²SCAN is usually too narrow, so it needn't be nearer the real one than the gap without."], "values": {"host_band_gap_eV": 1.33, "stable_charges": [1, 0, -1], "transition_levels": [{"charges": "+1/0", "above_valence_band_eV": 0.29, "below_conduction_band_eV": 1.04}, {"charges": "0/-1", "above_valence_band_eV": 0.72, "below_conduction_band_eV": 0.62}], "formation_energy_with_fermi_level_at_valence_band_top_eV": {"+1": 1.35, "0": 1.65, "-1": 2.37}, "formation_energy_with_fermi_level_in_mid_gap_eV": 1.65, "growth_for_these_energies": {"favours_the_defect": "most", "chemical_potentials_from_elements_at_0_K_eV": {"As": -0.5}, "in_equilibrium_with": ["elemental Be", "elemental Sn"]}, "opposite_growth": {"chemical_potentials_from_elements_at_0_K_eV": {"As": 0.0}, "in_equilibrium_with": ["elemental As"], "adds_to_formation_energy_eV": 0.5}, "unpaired_electrons": {"+1": 0, "0": 1, "-1": 0}, "capture_of_a_carrier": {"charge_before": -1, "captures": "hole", "zero_phonon_line_eV": 0.72, "relaxation_energy_eV": 0.15, "mean_phonon_energy_meV": 23, "huang_rhys_factor": 6.5, "classical_barrier_to_nonradiative_capture_eV": 0.53, "emission_peak_if_radiative_eV": 0.56, "emission_width_at_300_K_eV": 0.22}}, "structure": {"cell": {"a": 5.613, "c": 11.295}, "sites": [["Be", "4a", 0, 0, 0], ["Sn", "4b", 0, 0, 0.5], ["As", "8d", 0.1974, 0.25, 0.125]], "relaxed_in": "r²SCAN", "starting_structure": "a calculated one from the Materials Project"}, "ground_state": {"method": "r²SCAN", "program": "our DFT code", "energy_above_hull_meV_per_atom": 0, "magnetic_order": "none"}, "notes_on_the_results": {"notes": ["Aligned by the mean electrostatic potential, HSE06's valence-band top lies 0.19 eV below r²SCAN's, and its conduction-band bottom 0.16 eV above r²SCAN's, whose gap is 0.98 eV with the supercell's settings. These values leave out spin–orbit coupling, which narrows the ground state's gap by 0.11 eV. Unless it is said below, a deep level stays put while those edges move, so its depth changes by that edge's shift.", "At a charge of +1, its 2 nearest Be (at first 2.28 Å away) move about 0.5 Å outwards, and its 2 nearest Sn (at first 2.62 Å away) move about 0.25 Å inwards. At a charge of 0, with one unpaired electron and 66% of the atoms' spin on two Sn and two As, its 2 nearest Be (at first 2.28 Å away) move about 0.45 Å outwards, and its 2 nearest Sn (at first 2.62 Å away) move about 0.35 Å inwards. At a charge of −1, its 2 nearest Be (at first 2.28 Å away) move about 0.4 Å outwards, and its 2 nearest Sn (at first 2.62 Å away) move about 0.4 Å inwards.", "At a charge of −1 the defect can capture a hole from the valence-band top, which frees 0.72 eV. The atoms then move, by 3.1 amu^½ Å in mass-weighted distance, and give 0.15 eV to phonons, so the emission peaks at 0.56 eV. Of that relaxation, 0.02 eV is the correction for the cell's size, mostly for the ions' polarisation beyond it. The motion and its forces are only those within the cell. By the forces that set off that motion, the phonons' mean energy is 23 meV, and so the Huang–Rhys factor is 6.5. That makes the band 0.14 eV wide at half its height in the cold, and 0.22 eV at 300 K. The two states' parabolas cross 0.53 eV up, which is the classical barrier to capture without light. Any error in HSE06's gap passes into these energies. Stiff modes rule the phonons' mean energy, so the Huang–Rhys factor is a lower bound. In our tests in GaN, this method's emission peaks were 0.15 to 0.9 eV too low.", "The remaining notes are on the crystal's structure and ground state.", "At its size, the gap in r²SCAN is typically 20 to 40% too narrow, by our tests, and can be under half the real one."]}, "run_times": {"this_property": ["Our DFT code, r²SCAN single point (8 atoms, 75 k-points): 9 s on 4 vCPUs (Intel Xeon Platinum 8375C).", "Our DFT code, HSE06 single point with band energies, 2 runs (8 atoms, 75 k-points, bands at 1 k-point): 29 s each on 16 vCPUs.", "Our DFT code, r²SCAN single point with band energies (8 atoms, 5×5×5 k-mesh, bands at 4 k-points): 6 s on 4 vCPUs (AMD EPYC).", "Our DFT code, r²SCAN DFPT Γ-point phonons, permittivity and Born charges with their ground state (8 atoms, 147 k-points, 8×8×8 k-mesh for the density and further k-points of its own for the field's response): 5.8 min on 4 vCPUs (Intel Xeon Platinum 8375C).", "pydefect, finite-size charge corrections, 12 runs: 2 to 3 s each on 4 vCPUs (AMD EPYC), summing to 29 s.", "Its runs, timed or not, include those on the perfect crystal, and any on an element, but not those behind its hull of competing phases."]}}